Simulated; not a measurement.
{"formula": "Ca9Sn3N2", "space_group": "P-3m1", "property": "surface energy and work function", "of": {"face": "(1 0 -1 0)", "terminations": ["2 Ca, with SnN at 0.95 Å beneath it as cut", "CaSn, with 2 Ca at 1.06 Å beneath it as cut"]}, "method": {"name": "r²SCAN on a slab", "program": "dft", "known_error": "In our r²SCAN tests on four faces of Fe and Ni, work functions were 0.25 to 1.0 eV too low, and Fe's mean surface energy matched measurement; other magnets' are untested."}, "notes": ["The slab was started in the crystal's magnetic order, and no other was tried at the face.", "The surface stress is rough: in our test on one face of a metal, it went from 0.8 to 1.9 N/m with the mesh and the thickness.", "The cut breaks 16.8 Ca–Sn (3.46 to 3.53 Å) and 1.7 Ca–N (2.47 Å) bonds per nm², for the two new faces together.", "The slab's two sides differ, so its energy and stress are their means, and any pair of numbers is in the order of the terminations.", "The slab is bare and stoichiometric. A learned potential (PET-OMat) chose its cut and starting positions, from which r²SCAN relaxed it, with its middle held. A reconstruction may have been missed, and no other thickness was tried.", "The values leave out spin–orbit coupling.", "The remaining notes are on the crystal's structure and ground state.", "r²SCAN can give a metal moments that are too large, or that the real one lacks, and can choose the wrong order."], "structure": {"cell": {"a": 6.966, "c": 8.562}, "sites": [["Ca", "3e", 0.5, 0, 0], ["Ca", "6i", 0.1751, 0.8249, 0.3203], ["Sn", "1a", 0, 0, 0], ["Sn", "2d", "1/3", "2/3", 0.661], ["N", "2d", "1/3", "2/3", 0.1667]], "relaxed_in": "r²SCAN", "starting_structure": "a calculated one from the Alexandria database", "slab": {"atoms": 28, "thickness_A": 12.1, "surface_cell": {"a": 6.97, "b": 8.56, "gamma": 90.0}}}, "values": {"mean_surface_energy_J_per_m2": 0.78, "work_function_eV": [3.02, 3.49], "mean_tensile_surface_stress_averaged_over_directions_N_per_m": 0.0, "outer_atoms_move_out_from_slab_middle_A": [{"Ca": -0.24}, {"Ca": -0.28, "Sn": -0.23}]}, "ground_state": {"method": "r²SCAN", "program": "dft", "energy_above_hull_meV_per_atom": 0, "magnetic_order": "ferromagnetic"}, "notes_on_the_results": {"notes": ["Another cut of this face gives 0.77 J/m²."]}, "run_times": {"this_property": ["The learned potential PET-OMat, first guess at the structure, which DFT may not use (14 atoms): 9 s on 4 vCPUs (Intel Xeon).", "The learned potential PET-OMat, screening and relaxations of candidate slabs, 3 runs (at most 96 atoms): from 48 s (1 face) to 3.0 min (12 faces) on 16 vCPUs, summing to 5.6 min.", "r²SCAN relaxation in a fixed cell, 4 runs (spin-polarised, cell with vacuum): from 48 s (28 atoms, 36 k-points, 4 steps) to 6.2 min (42 atoms, 36 k-points, 5 steps) on 16 vCPUs, summing to 14 min.", "r²SCAN single point, 8 runs (spin-polarised): from 43 s (14 atoms, 8×8×8 k-mesh) to 8.3 min (56 atoms, 32 k-points, cell with vacuum) on 16 vCPUs (Intel Xeon), summing to 33 min.", "Together these used 14 vCPU-hours.", "These runs were for 4 cuts of its faces together."]}}